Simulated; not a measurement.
{"formula": "NaInSnSe4", "space_group": "I-4", "property": "electric field gradients and quadrupole couplings", "method": {"name": "r²SCAN+rVV10", "program": "dft", "known_error": "In our tests on 74 crystals, 83 quadrupole couplings of various elements lay typically 10% from the measured ones, and within 25% four times in five, though small ones can be far off."}, "notes": ["The gradients are for atoms at rest. Vzz is the tensor's principal value of largest size. A coupling is the size of eQVzz/h, for the isotope's tabulated quadrupole moment Q (Stone, IAEA, INDC(NDS)-0833, 2021).", "Spin–orbit coupling is left out, which can move the gradients at and beside In and Sn. In our tests it moved some heavy elements' by next to nothing, and Bi's in Bi₂Se₃ by over half.", "The remaining notes are on the crystal's structure and ground state.", "The gap in r²SCAN+rVV10 is typically 20 to 30% too narrow, by our tests."], "caution": "Some of these results are doubtful; see the notes after them.", "values": {"sites": {"Na": {"Vzz_1e21_V_per_m2": 0.75, "asymmetry": 0.0, "isotope": "23Na", "quadrupole_coupling_size_MHz": 1.89, "highest_NQR_line_MHz": 0.943}, "In": {"Vzz_1e21_V_per_m2": 3.01, "asymmetry": 0.0, "Vzz_axis": "along c", "isotope": "115In", "quadrupole_coupling_size_MHz": 56.2, "highest_NQR_line_MHz": 9.37}, "Sn": {"Vzz_1e21_V_per_m2": 9.04, "asymmetry": 0.0}, "Se": {"Vzz_1e21_V_per_m2": -29.1, "asymmetry": 0.82}}}, "structure": {"cell": {"a": 6.668, "c": 9.655}, "sites": [["Na", "2a", 0, 0, 0], ["In", "2b", 0, 0, 0.5], ["Sn", "2c", 0, 0.5, 0.25], ["Se", "8g", 0.2277, 0.2366, 0.3571]], "relaxed_in": "r²SCAN+rVV10", "starting_structure": "a calculated one, made by putting other elements into a structure from the Materials Project or the Crystallography Open Database and relaxing it with the learned potential PET-OMat"}, "ground_state": {"method": "r²SCAN+rVV10", "program": "dft", "energy_above_hull_meV_per_atom": 51, "magnetic_order": "none"}, "notes_on_the_results": {"notes": ["By Löwdin's projections, In's p orbital along the axis of Vzz holds 0.52 electrons, and the two across it 0.53 each on average. These counts move charge from anions to cations, so they compare only between sites with like neighbours, and to about 0.03 electron. In our tests an imbalance of under 0.2 electron followed the gradient poorly.", "Where the asymmetry is near 1, Vzz's sign and axis say little."]}, "run_times": {"this_property": ["r²SCAN+rVV10 single point with electric field gradients (7 atoms, 200 k-points): 24 s on 4 vCPUs (Intel Xeon).", "r²SCAN+rVV10 single point (7 atoms, 200 k-points): 29 s on 4 vCPUs (Intel Xeon).", "Together these used 3.5 vCPU-minutes."]}}